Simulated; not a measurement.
{"film": "ZrSi2", "face": "ZrSi₂(021)", "precursor": "ZrI4", "co_reactants": ["SiHCl3", "H2"], "about": "A calculated cycle of thermal atomic layer deposition (ALD), in growth on one face of the film itself, so it says nothing of nucleation on another material. Its values are calculated, and use a measurement only where they say so. The precursor and the process may never have been tried, and volatility wasn't calculated. * marks an adsorbed species, (g) a gas and (s) a solid. Formulas show which atoms are joined, and no multiple bonds.", "caveat": "In rev-vdW-DF2's tests of this slab with Cl, CO and an adatom, a finer k-mesh than the energies' moved an energy of adsorption by up to 0.02 eV (1.3%), a wider cell (where the site was the same) by 0.03 eV (2.3%), and more held layers by 0.10 eV (7.1%), where the percentages are of those energies' mean size. By rev-vdW-DF2's static energies this ending would take up more Si even at the film's Si-poor limit, so a lone fragment here binds to a face that would probably be partly covered.", "series": ["Thermal ALD on ZrSi₂(021) with SiHCl3 and then H2, in which the metal's precursor changes", "Thermal ALD on ZrSi₂(021) from ZrI4, in which the co-reactant changes", "Thermal ALD from ZrI4 and SiHCl3 and then H2, in which the film or its face changes"], "conditions": "ZrI4 at 10 Pa for 2 s, then SiHCl3 at 100 Pa for 10 s, then H2 at 100 Pa for 10 s, each followed by 5 s in vacuum.", "method": {"slab": "The slab was cut from the crystal at rev-vdW-DF2's lattice (a = 3.698, b = 14.789, c = 3.674 Å), and is 8.9 Å thick, with its lowest 56% of atoms held and Si outermost. In rev-vdW-DF2 it had the lowest surface energy, by only 2.8%, of 36 endings of 9 low-index faces that aren't polar, each in its smallest cell, at chemical potentials midway between those of the film's equilibria with its two neighbouring solids.", "dft": "Plane-wave PAW DFT in our DFT code. Each adsorbed fragment and each step was calculated alone on a slab about 11 to 14 Å wide. Learned potentials proposed poses and paths, and rev-vdW-DF2 gave the structures and the adsorbates' harmonic vibrations. r²SCAN+rVV10, optB88-vdW and RPBE are single points on those. optB88-vdW is close kin to rev-vdW-DF2, so their agreement shows little. RPBE has no dispersion, and can leave a molecule unbound on those structures, which acts as a false barrier to its landing, so its kinetics means little for bulky precursors.", "network": "The steps were listed by rule: the loss of each ligand, the scissions of small fragments, chosen transfers of H and of ligands, and the ways to volatile products. A step outside that list may be faster. A metal complex or silane that any of our cycles doses is taken only in the pose in which it lands, even where a step makes it on the face. Some have a form that is lower by 0.2 to about 2 eV, so such a step can be far too slow.", "rates": "Harmonic transition-state theory, on the adsorbates' own modes less a saddle's lowest, with those under 50 cm⁻¹ raised to that, and ideal gases with their full entropy. There's no tunnelling, and equivalent paths count once. Diffusion and a molecule's landing in its adsorbed state are assumed to have no barrier. An atom joins or leaves a solid, with no barrier, as a bare adatom. On a flat face a lone one usually lies well above the solid, so the last ligand may leave more easily at a real step or island. A metal atom can also do so with one of the face's O, as at a kink, and in a further run with one halogen. Either can give etching, which may or may not be real. Where DFT's layers of a compound film's own elements, or of Al or Zn, gather into islands, atoms also pass straight between those and the solids, which can speed etching as well as growth, though a step's values are a lone adatom's. Other atoms first have to leave theirs.", "simulation": "Our own mean-field rate equations, with 15 sites a nm² and nothing fitted to measurements, ran from the clean face for up to 100 cycles. Residues can go on building up for thousands, so even a growth that isn't marked as still changing may later fall, or stop. By-products never return, one with a metal, Si or B but no C or H leaves no faster than its vapour pressure in that functional allows (where it isn't also a reactant, and the calculated solids and 100 Pa of O2 can make it up; RPBE's is often many powers of ten above the others', and can give false etching), and the face keeps its structure. In a cycle, residues stay on top and block the face, and a solid that their chemical potentials favour is only noted. The precursor was also run by itself, on the steps that all its cycles on this face share, and once more with its metal's carbides, nitrides, oxides and phosphides free to grow and one atomic layer of the film within reach. Any carbon of its own can also become graphite, with no barrier, in a third such run, and in no other. In those three its own O, and its N except on a nitride, are crowded as its other fragments are. No other solid has a surface of its own, so the model can miss the growth of an oxide that ends a real window. The cycles ended sooner only where they repeated exactly, or were very slow to integrate. Any others are marked as still changing if their deposit varied by over 5% plus 0.005 atoms a nm² in the last 30, unless they swing. A swing's mean can depend on the time steps. The metal and each calculated compound of the film's two elements can grow, with no barrier to nucleation or to mixing, though a bare metal atom reaches a compound only through its pure solid, and one atomic layer of the earlier film can react in each cycle, or in the whole of a reactant's run by itself. Many windows rest on that depth. Si or B that nothing takes up stays adsorbed, so its dose limits itself by assumption. Bare foreign adatoms that are under 1e-20 a site name no solid, unless the face also holds islands of them, or bare carbon chains.", "crowding": "A fragment's binding weakens as in DFT's layers of it, or of one with the same two or more atoms other than H, and steeply beyond the densest, which a small cell can make too sharp for a large ligand. Any other, and NH3, is raised by the layer's spreading pressure times its van der Waals footprint, and if it's volatile by at most its binding. Any attraction in DFT's layers is left out, unless single atoms gather into islands. A gas with a calculated vapour pressure counts as volatile above 1e-4 Pa, a sharp switch that can itself start or stop the growth. Only this cycle's own layers lend their curves, so another cycle on this face may crowd the same fragment differently. A molecule that may lie on top of the layer takes almost no room, so one that evaporates slowly can pile up past a layer. A metal complex's saddle is raised as its reactants are, and any other by the mean of its two sides. There are no hydrogen bonds between unlike species, so NH3 and H2O are hindered too much. In 5678 of our rev-vdW-DF2 calculations of a fragment or a saddle in a layer of another, made after this rule was chosen, the mean rise was 0.52 eV, and 0.80 eV by this rule, whose mean error was 0.50 eV (77% of the rises' mean size). 40% of those layers were of O, CO, Cl or F, and 75% on pure metals. A full layer can jam, since a step's products need their whole size in it, which can give a false lack of growth. Growth can be very sensitive to those sizes: making one residue 7% smaller cut one cycle's a hundredfold, and giving fragments that differ only in H their own sizes, in place of one, moved some onsets by over 200 K, in several functionals alike. The model also assumes that H crowds only H, that bare metal atoms crowd only each other, that a co-reactant's own O, N, halogen, Si, B, Al or Zn species crowd only each other (but for O beside a halide or oxide precursor), and that all the rest crowd each other. In DFT's layers those groups do crowd each other. The assumption stands in for a real layer's defects and for reactions on top of it, so the groups' amounts can add up to more than a real face holds. One further run has a single group."}, "checks_against_measurements": ["This model missed our pass mark against published processes (70% of each outcome right, and temperatures within 50 K, better than guessing their median and 75% in order). So did an earlier version, whose cases guided its changes. It ran at its own doses, on flat faces, and is fitted to no case, but wasn't built blind to any. Growth counted, self-limited or not, at any temperature that the paper tried, unless one foreign solid stayed favoured. The figures are rev-vdW-DF2's. Its new cases are too few for a pass. Of 6 processes that grew the metal, it grew it in 3, but all of those are just old cases with one more dose. In 6 that grew an oxide or a nitride, it grew no metal, but nothing else either. For 7 precursors, its temperatures of decomposition were a mean 219 K from the published ones (42% of the absolute temperature; +162 K with its sign), or 120 K (23%; +40 K) if their carbon can become graphite, against 85 K for guessing their median. Many of the published ones are only upper bounds, and one is disputed. On the old cases, which are no test of the changes, it grew the metal in 19 of the 24 that did (RPBE in 4, and rev-vdW-DF2 in 2 if every adsorbate crowds every other), and wrongly in 3 of the 11 that didn't. It was off by 78 K (16%; +58 K) in 18 lowest reported temperatures of growth, against 47 K for guessing, and by 267 K (50%; +255 K) in 8 of decomposition, or 126 K (24%; +37 K) with graphite, against 86 K. Temperatures outside 50 to 650 °C count as those ends, and without graphite 9 of the 15 precursors didn't decompose below 650 °C. Most of the processes that grew the metal burn the ligands of Ru, Rh or Ir, and none confirms the model's growth from a chloride, or of a silicide or an aluminide.", "The model also missed our pass mark on published processes for Co, Cu, Ni, Pt, W and four nitrides, with no silicide or aluminide among them. They were listed beforehand, but the model was then changed after runs on closely related cycles, and a few weren't calculated. In rev-vdW-DF2 it grew the metal in 13 of 15 that did (7 if every adsorbate crowds every other, and 4 in RPBE), though two of those were only a Cu precursor's own decomposition. The count stayed at 13 until more of nitrogen's steps were added, which made it 14, but that came after these results had been seen, so the gain is no test. It grew the metal in just 2 of 12 more that had been set aside as poorer tests. It grew a conducting nitride in 2 of 10 that did, and only from 450 °C. Of 28 that gave an oxide, another nitride or nothing, it wrongly grew the conductor in 11 (4 with that crowding), and nothing in 14. With O₂ or O₃ as the only co-reactant, all 12 processes of Co, Cu, Ni and W really gave oxides, but it gave the metal in 7. It was off by a mean 122 K (23% of the absolute temperature; +89 K with its sign) in 11 lowest reported temperatures of growth, most of all on the nitrides, against 79 K for guessing their median. In 11 temperatures of decomposition, many only bounds and none on Cu or Ni, it was off by 264 K (51%; +264 K), or 135 K (26%; +84 K) with graphite, against 66 K. Those figures count as 650 °C the 2 that didn't grow below that, and the 7 that didn't decompose (1 with graphite).", "Against the tabulated enthalpies of 26 whole reactions of 12 precursors (halides, carbonyls and RuO₄), for each molecule of precursor, the mean absolute error was 1.57 eV (47% of the mean size) in rev-vdW-DF2, 1.59 (47%) in r²SCAN+rVV10, 1.94 (57%) in optB88-vdW and 1.76 (52%) in RPBE. Every one was too far uphill in every method, so the methods' spread doesn't show this error. VASP repeated three of them in all but RPBE, and was a further 0.05 to 0.36 eV uphill (2% to 13% of the error). In rev-vdW-DF2, 93 differences between them of over 0.3 eV (5.1 on average) were 15% off, and 95% had the right sign. So rev-vdW-DF2 missed our pass mark (0.5 eV and 15%). For 3 that burn two precursors' ligands, the mean absolute error was 5.53 eV (8.9% of the mean size) in rev-vdW-DF2, 4.46 (7.1%) in r²SCAN+rVV10, 5.67 (9.1%) in optB88-vdW and 4.88 (7.8%) in RPBE. So rev-vdW-DF2 missed our pass mark (the same).", "Against 15 barriers of small molecules on Ru, Rh, Ir and NiAl, derived from measurements (three are those of functionals that match molecular beams, one of them RPBE), the mean absolute error was 0.41 eV (46% of the mean size) in rev-vdW-DF2, 0.50 (55%) in r²SCAN+rVV10, 0.35 (39%) in optB88-vdW and 0.16 (18%) in RPBE. On average rev-vdW-DF2 put the 7 from the gas 0.56 eV (77%) too low, the 5 splittings on the surface 0.29 eV (31%) too low and the 3 recombinations 0.28 eV (22%) too high. In rev-vdW-DF2, 29 differences between them of over 0.2 eV (0.87 on average) were 58% off, and 86% had the right sign. So rev-vdW-DF2 missed our pass mark (0.2 eV and 25%, with differences under 50% off and 85% right in sign). RPBE met it. Trends between faces are barely tested. No measured case had a halogen, a precursor or a large ligand, or was on Mo or a silicide.", "Against 9 binding energies of H, O and small molecules on Ru, Rh and Ir, derived from measurements, the mean absolute error was 0.33 eV (29% of the mean size) in rev-vdW-DF2, 0.49 (43%) in r²SCAN+rVV10, 0.33 (29%) in optB88-vdW and 0.29 (25%) in RPBE. In rev-vdW-DF2, all of them were too strong. RPBE's error is mostly that of NH₃ and two alkanes, which it binds too weakly or not at all. In rev-vdW-DF2, 7 differences between them of over 0.2 eV (0.61 on average) were 25% off, and 100% had the right sign. So rev-vdW-DF2 missed our pass mark (0.2 eV and 25%, with differences under 50% off and 85% right in sign). Trends between faces are barely tested. No measured case had a halogen, a precursor or a large ligand, or was on Mo or a compound."], "this_network": {"fragments": 48, "steps": {"with a saddle": 55, "with no saddle on their lowest proposed path": 3, "with an estimated top": 9, "dropped, since a fragment of theirs falls apart by itself": 2}, "layers": 8}, "how_steps_are_given": "Each functional's list is the reaction energy and the barrier (electronic, in eV), and log10 of the rate constant per second at 200, 300 and 400 °C. All are for the bare face, and count from reactants that lie apart, so crowding changes them. A rate is the constant times each reactant's coverage, and a landing's is for one site at its dose's pressure. The bonds and the prefactor are rev-vdW-DF2's, and the prefactor goes with the electronic barrier at 300 °C. The lists of fastest steps rank only scissions, chosen transfers and desorption, and not additions or most other reverse steps, which may be faster.", "cycle": {"simulation": "rev-vdW-DF2's at 400 °C", "outcome": "etching", "route": "A closed route for one unit of film, which doesn't run at any useful rate. It's pieced together from the commonest steps in any of that simulation's cycles, with a preference for taking up a co-reactant and for ordinary by-products.", "net": {"reaction": "ZrI4(g) + 2 SiHCl3(g) + 4 H2(g) → ZrSi2(s) + 6 HCl(g) + 4 HI(g)", "electronic energy, and free energy at 200, 300 and 400 °C with each gas at 1 bar, in eV": {"rev-vdW-DF2": [7.47, 5.36, 4.95, 4.54], "r²SCAN+rVV10": [8.12, 6.0, 5.59, 5.19], "optB88-vdW": [8.2, 6.09, 5.68, 5.27], "RPBE": [7.45, 5.34, 4.93, 4.52]}, "agreement": "The functionals agree on the sign at 300 °C, where they differ by up to 0.75 eV, or 14% of its mean size."}, "doses": [{"dose": "ZrI4", "sum": "ZrSi2(s) + ZrI4(g) → 2 ZrSi(s) + 4 I*", "steps": [{"step": "ZrI4(g) → ZrI4*", "rev-vdW-DF2": [-2.29, 0.0, 3.5, 3.5, 3.4], "r²SCAN+rVV10": [-2.35, 0.0, 3.5, 3.5, 3.4], "optB88-vdW": [-2.26, 0.0, 3.5, 3.5, 3.4], "RPBE": [-0.61, 0.0, 3.5, 3.5, 3.2]}, {"step": "ZrI4* → ZrI3* + I*", "rev-vdW-DF2": [-0.94, 0.1, 11.3, 11.4, 11.6], "r²SCAN+rVV10": [-0.93, 0.06, 11.7, 11.8, 11.9], "optB88-vdW": [-0.8, 0.1, 11.3, 11.5, 11.6], "RPBE": [-0.63, 0.35, 8.6, 9.2, 9.7], "bonds_at_the_saddle": "Zr–I 3.40 Å", "log10_prefactor": 12.3}, {"step": "ZrI3* → ZrI2* + I*", "rev-vdW-DF2": [-0.17, 0.43, 7.9, 8.7, 9.2], "r²SCAN+rVV10": [-0.26, 0.5, 7.1, 8.0, 8.7], "optB88-vdW": [-0.13, 0.46, 7.6, 8.4, 9.0], "RPBE": [-0.24, 0.46, 7.6, 8.4, 9.0], "bonds_at_the_saddle": "Zr–I 3.53 Å", "log10_prefactor": 12.4}, {"step": "ZrI2* → ZrI* + I*", "rev-vdW-DF2": [0.07, 0.6, 6.0, 7.1, 7.9], "r²SCAN+rVV10": [-0.02, 0.66, 5.4, 6.6, 7.5], "optB88-vdW": [0.06, 0.58, 6.2, 7.3, 8.0], "RPBE": [-0.11, 0.52, 6.9, 7.9, 8.5], "bonds_at_the_saddle": "Zr–I 3.19 Å", "log10_prefactor": 12.4}, {"step": "ZrI* → Zr* + I*", "rev-vdW-DF2": [0.43, 1.06, 1.1, 3.0, 4.4], "r²SCAN+rVV10": [0.44, 1.22, -0.7, 1.6, 3.2], "optB88-vdW": [0.52, 1.14, 0.2, 2.3, 3.8], "RPBE": [0.68, 1.35, -2.1, 0.5, 2.2], "bonds_at_the_saddle": "Zr–I 4.31 Å", "log10_prefactor": 12.4}, {"step": "Zr* → Zr(s)", "reaction_energy_eV": {"rev-vdW-DF2": 0.42, "r²SCAN+rVV10": 0.54, "optB88-vdW": 0.37, "RPBE": 0.44}}, {"step": "ZrSi2(s) → ZrSi(s) + Si*", "reaction_energy_eV": {"rev-vdW-DF2": -0.1, "r²SCAN+rVV10": -0.19, "optB88-vdW": -0.13, "RPBE": -0.17}}, {"step": "Zr(s) + Si* → ZrSi(s)", "reaction_energy_eV": {"rev-vdW-DF2": -1.66, "r²SCAN+rVV10": -1.79, "optB88-vdW": -1.59, "RPBE": -1.61}}]}, {"dose": "SiHCl3", "sum": "2 ZrSi(s) + 2 SiHCl3(g) → 2 ZrSi2(s) + 2 HCl(g) + 4 Cl*", "steps": [{"step": "SiHCl3(g) → SiHCl3*", "times": "2", "rev-vdW-DF2": [-0.39, 0.0, 4.8, 4.8, 4.7], "r²SCAN+rVV10": [-0.39, 0.0, 4.8, 4.8, 4.8], "optB88-vdW": [-0.47, 0.0, 4.8, 4.8, 4.8], "RPBE": [0.29, 0.29, -1.7, -1.0, -0.4]}, {"step": "SiHCl3* → SiCl3* + H*", "times": "2", "rev-vdW-DF2": [-1.28, 0.14, 10.7, 10.9, 11.1], "r²SCAN+rVV10": [-1.43, 0.2, 10.1, 10.4, 10.6], "optB88-vdW": [-1.21, 0.2, 10.0, 10.4, 10.6], "RPBE": [-0.96, 0.38, 8.1, 8.8, 9.3], "bonds_at_the_saddle": "Si–H 1.60 Å", "log10_prefactor": 12.2}, {"step": "SiCl3* → SiCl2* + Cl*", "times": "2", "rev-vdW-DF2": [-0.67, 0.3, 9.2, 9.7, 10.1], "r²SCAN+rVV10": [-0.72, 0.5, 7.1, 8.0, 8.6], "optB88-vdW": [-0.58, 0.37, 8.4, 9.1, 9.6], "RPBE": [-0.63, 0.5, 7.1, 8.0, 8.6], "bonds_at_the_saddle": "Cl–Si 2.75 Å", "log10_prefactor": 12.4}, {"step": "SiCl2* → SiCl* + Cl*", "times": "2", "rev-vdW-DF2": [-0.87, 0.21, 10.0, 10.4, 10.7], "r²SCAN+rVV10": [-0.89, 0.34, 8.7, 9.3, 9.8], "optB88-vdW": [-0.77, 0.26, 9.5, 10.0, 10.3], "RPBE": [-0.78, 0.3, 9.1, 9.6, 10.0], "bonds_at_the_saddle": "Si–Cl 2.30 Å", "log10_prefactor": 12.3}, {"step": "SiCl* → Cl* + Si*", "times": "2", "rev-vdW-DF2": [-0.39, 0.64, 5.8, 7.0, 7.8], "r²SCAN+rVV10": [-0.43, 0.83, 3.8, 5.3, 6.4], "optB88-vdW": [-0.43, 0.59, 6.3, 7.4, 8.2], "RPBE": [-0.15, 0.93, 2.7, 4.4, 5.6], "bonds_at_the_saddle": "Si–Cl 2.58 Å", "log10_prefactor": 12.6}, {"step": "ZrSi(s) + Si* → ZrSi2(s)", "times": "2", "reaction_energy_eV": {"rev-vdW-DF2": 0.1, "r²SCAN+rVV10": 0.19, "optB88-vdW": 0.13, "RPBE": 0.17}}, {"step": "Cl* + H* → HCl*", "times": "2", "rev-vdW-DF2": [2.0, 2.05, -7.4, -3.5, -0.8], "r²SCAN+rVV10": [2.19, 2.24, -9.5, -5.3, -2.3], "optB88-vdW": [1.99, 2.03, -7.3, -3.4, -0.7], "RPBE": [1.85, 1.85, -5.8, -2.2, 0.3], "bonds_at_the_saddle": "Cl–H 1.30 Å", "log10_prefactor": 14.5}, {"step": "HCl* → HCl(g)", "times": "2", "rev-vdW-DF2": [0.23, 0.23, 12.6, 12.9, 13.1], "r²SCAN+rVV10": [0.24, 0.24, 12.5, 12.8, 13.0], "optB88-vdW": [0.25, 0.25, 12.5, 12.8, 13.0], "RPBE": [-0.18, 0.0, 13.0, 13.1, 13.1], "log10_prefactor": 15.0}]}, {"dose": "H2", "sum": "4 H2(g) + 4 Cl* + 4 I* → 4 HCl(g) + 4 HI(g)", "steps": [{"step": "H2(g) → H2*", "times": "4", "rev-vdW-DF2": [-0.14, 0.0, 4.8, 4.7, 4.7], "r²SCAN+rVV10": [-0.17, 0.0, 5.1, 5.0, 4.9], "optB88-vdW": [-0.11, 0.0, 4.4, 4.4, 4.5], "RPBE": [0.06, 0.06, 2.6, 2.9, 3.2]}, {"step": "H2* → 2 H*", "times": "4", "rev-vdW-DF2": [-0.97, 0.32, 10.5, 10.9, 11.2], "r²SCAN+rVV10": [-1.15, 0.31, 10.7, 11.1, 11.3], "optB88-vdW": [-0.96, 0.37, 10.1, 10.5, 10.9], "RPBE": [-0.93, 0.36, 10.1, 10.6, 10.9], "bonds_at_the_saddle": "H–H 1.20 Å", "log10_prefactor": 13.8}, {"step": "Cl* + H* → HCl*", "times": "4", "values": "as above"}, {"step": "HCl* → HCl(g)", "times": "4", "values": "as above"}, {"step": "H* + I* → HI*", "times": "4", "rev-vdW-DF2": [1.96, 2.11, -8.4, -4.6, -1.8], "r²SCAN+rVV10": [2.2, 2.35, -11.0, -6.7, -3.7], "optB88-vdW": [1.93, 2.1, -8.4, -4.5, -1.8], "RPBE": [1.84, 2.05, -7.8, -4.0, -1.4], "bonds_at_the_saddle": "I–H 1.71 Å", "log10_prefactor": 14.0}, {"step": "HI* → HI(g)", "times": "4", "rev-vdW-DF2": [0.49, 0.49, 10.2, 11.0, 11.5], "r²SCAN+rVV10": [0.47, 0.47, 10.3, 11.1, 11.6], "optB88-vdW": [0.5, 0.5, 10.0, 10.8, 11.4], "RPBE": [-0.02, 0.0, 13.0, 13.1, 13.1], "log10_prefactor": 15.2}]}]}, "competing_reactions": {"fastest_steps_of_each_reactant_and_ligand": {"ZrI4*": [{"step": "ZrI4* → ZrI3* + I*", "values": "as above"}, {"step": "ZrI4* + Si* → ZrI3* + SiI*", "rev-vdW-DF2": [-0.4, 0.36, 8.3, 9.0, 9.4], "r²SCAN+rVV10": [-0.34, 0.51, 6.8, 7.7, 8.4], "optB88-vdW": [-0.24, 0.34, 8.6, 9.2, 9.6], "RPBE": [-0.36, 0.71, 4.6, 5.9, 6.9], "bonds_at_the_saddle": "Zr–I 2.96 Å, I–Si 3.79 Å", "log10_prefactor": 12.2}, {"step": "ZrI4* + SiCl3* → ZrI3* + SiCl3I*", "note": "Its top isn't a converged saddle, but is held where a learned potential's was.", "rev-vdW-DF2": [0.85, 0.88, 3.0, 4.6, 5.7], "r²SCAN+rVV10": [1.08, 1.08, 1.6, 3.7, 5.2], "optB88-vdW": [0.94, 0.94, 2.6, 4.3, 5.5], "RPBE": [0.7, 1.31, -1.6, 0.8, 2.5], "log10_prefactor": 12.3}, {"step": "ZrI4* → ZrI4(g)", "rev-vdW-DF2": [2.29, 2.29, -6.0, -2.0, 0.9], "r²SCAN+rVV10": [2.35, 2.35, -6.6, -2.5, 0.4], "optB88-vdW": [2.26, 2.26, -5.7, -1.7, 1.1], "RPBE": [0.61, 0.61, 11.8, 12.8, 13.1], "log10_prefactor": 18.2}], "SiHCl3*": [{"step": "SiHCl3* → SiHCl3(g)", "rev-vdW-DF2": [0.39, 0.39, 12.3, 12.9, 13.1], "r²SCAN+rVV10": [0.39, 0.39, 12.2, 12.8, 13.1], "optB88-vdW": [0.47, 0.47, 11.4, 12.1, 12.6], "RPBE": [-0.29, 0.0, 13.0, 13.1, 13.1], "log10_prefactor": 16.2}, {"step": "SiHCl3* → SiCl3* + H*", "values": "as above"}, {"step": "SiHCl3* → SiHCl2* + Cl*", "rev-vdW-DF2": [-1.59, 0.3, 9.0, 9.5, 9.9], "r²SCAN+rVV10": [-1.7, 0.34, 8.5, 9.1, 9.6], "optB88-vdW": [-1.49, 0.35, 8.4, 9.1, 9.5], "RPBE": [-1.22, 0.54, 6.4, 7.4, 8.1], "bonds_at_the_saddle": "Si–Cl 2.09 Å", "log10_prefactor": 12.1}], "H2*": [{"step": "H2* → H2(g)", "rev-vdW-DF2": [0.14, 0.14, 13.0, 13.1, 13.1], "r²SCAN+rVV10": [0.17, 0.17, 13.0, 13.1, 13.1], "optB88-vdW": [0.11, 0.11, 13.0, 13.1, 13.1], "RPBE": [-0.06, 0.0, 13.0, 13.1, 13.1], "log10_prefactor": 14.3}, {"step": "H2* → 2 H*", "values": "as above"}, {"step": "H2* + I* → HI* + H*", "rev-vdW-DF2": [0.99, 1.41, -1.4, 1.0, 2.8], "r²SCAN+rVV10": [1.05, 1.47, -2.1, 0.5, 2.3], "optB88-vdW": [0.97, 1.42, -1.5, 0.9, 2.7], "RPBE": [0.91, 1.37, -0.9, 1.4, 3.1], "bonds_at_the_saddle": "H–H 0.99 Å, H–I 1.95 Å", "log10_prefactor": 13.5}]}, "the_precursor_alone": {"about": "One dose and purge of the precursor on the clean face at 400 °C, in rev-vdW-DF2's simulation.", "gases_given_off_less_taken_up_per_nm2": {"ZrI4(g)": -0.69}, "left_on_each_nm2": {"Si*": 4.3, "I*": 2.7}, "one_of_its_routes": "ZrSi2(s) + ZrI4(g) → 2 ZrSi(s) + 4 I*", "steps": [{"step": "ZrI4(g) → ZrI4*", "values": "as above"}, {"step": "ZrI4* → ZrI3* + I*", "values": "as above"}, {"step": "ZrI3* → ZrI2* + I*", "values": "as above"}, {"step": "ZrI2* → ZrI* + I*", "values": "as above"}, {"step": "ZrI* → Zr* + I*", "values": "as above"}, {"step": "Zr* → Zr(s)", "values": "as above"}, {"step": "ZrSi2(s) → ZrSi(s) + Si*", "times": "2", "values": "as above"}, {"step": "1/2 Zr(s) + Si* → 1/2 ZrSi2(s)", "times": "2", "reaction_energy_eV": {"rev-vdW-DF2": -0.78, "r²SCAN+rVV10": -0.8, "optB88-vdW": -0.73, "RPBE": -0.72}}]}, "by_thermodynamics": {"about": "Each reactant's most favourable overall reaction by itself or with the film, whatever its rate, among the calculated solids and this network's gases, by rev-vdW-DF2's free energy at 300 °C.", "ZrI4": "none", "SiHCl3": {"reaction": "3/4 ZrSi2(s) + SiHCl3(g) → 5/2 Si(s) + 3/4 ZrCl4(g) + 1/2 H2(g)", "electronic energy, and free energy at 200, 300 and 400 °C with each gas at 1 bar, in eV": {"rev-vdW-DF2": [-0.47, -0.63, -0.66, -0.7], "r²SCAN+rVV10": [-0.46, -0.63, -0.66, -0.69], "optB88-vdW": [-0.73, -0.9, -0.93, -0.96], "RPBE": [-0.57, -0.73, -0.76, -0.8]}, "agreement": "The functionals agree on the sign at 300 °C, where they differ by up to 0.27 eV, or 36% of its mean size."}, "H2": "none"}, "decomposition_in_the_gas": {"method": "Single points in Gaussian bases in our DFT code, on PBE0-D3(BJ) structures, for the single steps that a search with the learned potential OrbMol-v2 found likeliest. Saddles have transition-state theory's rates, and bonds that break without one a ceiling, from rejoining at every collision. The rates are for 10 Pa of the vapour in 100 Pa of N2, and are forward ones alone, so less is lost where the products rejoin. Surfaces, chains and routes of several steps aren't counted, and can be far faster. Against 5 measured rates of silanes' and aluminium alkyls' eliminations at high pressure, the rates were off by a mean factor of 18.1 in ωB97M-V, 19.8 in PBE0-D3(BJ) and 86.0 in r²SCAN-D4. As free-energy barriers, in ωB97M-V, 8 differences between them of over 0.2 eV (0.68 on average) were 29% off, and 100% had the right sign. So ωB97M-V missed our pass mark (tenfold, with differences under 50% off and 85% right in sign). No transition metal's rate was checked, nor the slowing at low pressure. These rates aren't in the simulation.", "ZrI4": {"fastest_at_400_°C": "ZrI4 → ZrI3 + I", "log10 of a ceiling on the calculated channels' forward rate per second at 200, 300 and 400 °C": {"ωB97M-V": [-17.0, -11.7, -8.0], "PBE0-D3(BJ)": [-19.2, -13.4, -9.4], "r²SCAN-D4": [-19.3, -13.5, -9.5], "ωB97M(2)": [-19.6, -13.7, -9.7], "CCSD(T)": [-19.5, -13.6, -9.6]}}, "SiHCl3": {"fastest_at_400_°C": "SiHCl3 → SiCl2 + HCl", "log10 of the calculated channels' forward rate per second at 200, 300 and 400 °C": {"ωB97M-V": [-18.0, -12.5, -8.6], "PBE0-D3(BJ)": [-16.2, -11.0, -7.4], "r²SCAN-D4": [-15.6, -10.5, -7.0], "ωB97M(2)": [-18.8, -13.1, -9.2], "CCSD(T)": [-18.4, -12.8, -8.9]}}, "H2": {"fastest_at_400_°C": "H2 → 2 H", "log10 of a ceiling on the calculated channels' forward rate per second at 200, 300 and 400 °C": {"ωB97M-V": [-39.8, -31.6, -25.8], "PBE0-D3(BJ)": [-38.0, -30.1, -24.5], "r²SCAN-D4": [-39.4, -31.3, -25.6], "ωB97M(2)": [-39.8, -31.6, -25.8], "CCSD(T)": [-40.2, -31.9, -26.1]}}}}, "simulated_growth": {"about": "Simulated every 25 °C. Growth is the metal's atoms a nm² in the last cycle, and counts from 0.15. It's unlimited, as in chemical vapour deposition, if it's over 30 or if a dose of the precursor by itself still deposits over a quarter as much after 200 to 1,900 s of it, on the shared steps, which lack any traps or routes that this cycle's add. That deposit may then still be changing, by tenfold or more. What one reactant deposits otherwise is named at about that share, and etching is a net loss of the metal. Such rates assume an endless supply of gas. Self-limited growth needn't be saturated, since the cycle may clear the residues that stop a reactant by itself. A window is where growth is self-limited, the metal's share of the deposit is within 9 at.% of the film's, the precursor doesn't go on depositing with its residues, and no foreign solid is named. One is named only if it's favoured at the end of every dose (in unlimited growth, of the precursor's), among the elements and the incomplete set of compounds, nearly all binary, that were calculated. The face also has to hold over one atom a nm² of each of its foreign elements, even if only in whole ligands, so a solid may be favoured within a window too. Of several, the one that gains most for each of its atoms is named, though another may be more stable. All four functionals put every checked deposition from a halide, a carbonyl or RuO4 too far uphill, by about half of its enthalpy's mean size, so a lack of growth, or etching, may be false even where they agree.", "doubt": "In rev-vdW-DF2 at 375 °C a dose converts or removes nearly all of the main solid in the one layer within reach, so with a deeper reach it might go on. Near or below the simulated amounts of Cl*, DFT's layers rebuild the face or react, so their saturation is unsure, and a real face may go on reacting.", "rev-vdW-DF2": {"outcomes": {"50 °C": "no growth of ZrSi2", "75 to 275 °C": "no growth of ZrSi2, with solid ZrCl3 favoured", "300 to 350 °C": "etching", "375 °C": "etching; a dose converts or removes nearly all of the main solid within reach, so the amounts may depend on that assumed depth", "400 to 550 °C": "etching", "575 to 650 °C": "etching; a dose converts or removes nearly all of the main solid within reach, so the amounts may depend on that assumed depth"}, "°C": [100, 150, 200, 250, 300, 350, 400], "Zr in a cycle": [0, 0, 0, -0.035, -0.15, -0.46, -1.1], "Si in a cycle": [0, 0, -0.038, -0.07, -0.31, -0.92, -2.2], "Zr from the precursor alone": [0, 0, 0, 0, 0, 0, 0], "still_changing_in_the_last_cycle": "175 and 225 °C", "where_the_film_loses_almost_only_Si,_which_can't_last": "200 °C", "at_275_°C_where_the_cycles_give_no_growth": {"left_on_each_nm2": {"Cl*": 3.6, "I*": 3.2, "Si*": 0.1}}}, "r²SCAN+rVV10": {"outcomes": {"50 to 125 °C": "no growth of ZrSi2", "150 to 325 °C": "no growth of ZrSi2, with solid ZrCl3 favoured", "350 to 425 °C": "no growth of ZrSi2", "450 to 600 °C": "etching", "625 °C": "no growth of ZrSi2", "650 °C": "self-limited growth; a dose converts or removes nearly all of the main solid within reach, so the amounts may depend on that assumed depth"}, "°C": [100, 150, 200, 250, 300, 350, 400], "Zr in a cycle": [0, 0, 0, 0, 0, -0.018, -0.036], "Si in a cycle": [0, 0, 0, -0.007, -0.032, -0.036, -0.071], "Zr from the precursor alone": [0, 0, 0, 0.0066, 0.011, 0, 0], "where_the_film_loses_almost_only_Si,_which_can't_last": "250 to 300 °C", "at_400_°C_where_the_cycles_give_no_growth": {"left_on_each_nm2": {"Si*": 4.3, "I*": 3.0, "Cl*": 1.1, "SiI*": 0.11}, "most_limiting_step": "Cl* + H* → HCl*, in the dose and purge of H2. Its barrier on the bare face is 2.24 eV. Made ten times faster both ways, it raises the growth a few cycles later from -0.036 to 0.095, the most of 18 tried that pile up no residue. Over the last 20 of 200 more cycles the mean growth is 0.1 with that haste, and -0.036 without."}}, "optB88-vdW": {"outcomes": {"50 to 275 °C": "no growth of ZrSi2, with solid ZrCl3 favoured", "300 to 550 °C": "etching", "575 to 650 °C": "etching; a dose converts or removes nearly all of the main solid within reach, so the amounts may depend on that assumed depth"}, "°C": [100, 150, 200, 250, 300, 350, 400], "Zr in a cycle": [0, 0, 0, -0.047, -0.23, -0.6, -1.3], "Si in a cycle": [0, 0, -0.052, -0.093, -0.45, -1.2, -2.6], "Zr from the precursor alone": [0, 0, 0, 0.026, 0, 0, 0], "still_changing_in_the_last_cycle": "175 °C", "where_the_film_loses_almost_only_Si,_which_can't_last": "200 °C", "at_275_°C_where_the_cycles_give_no_growth": {"left_on_each_nm2": {"Cl*": 3.3, "I*": 2.9, "Si*": 0.19}}}, "RPBE": {"outcomes": {"50 to 600 °C": "no growth of ZrSi2", "625 to 650 °C": "self-limited growth, off the film's composition"}, "°C": [100, 150, 200, 250, 300, 350, 400], "Zr in a cycle": [0, 0, 0, 0, 0, 0.0078, 0.015], "Si in a cycle": [0, 0, 0, 0, 0, 0.0078, 0.015], "Zr from the precursor alone": [0, 0, 0, 0, 0, 0, 0], "still_changing_in_the_last_cycle": "425 to 450 °C", "at_400_°C_where_the_cycles_give_no_growth": {"left_on_each_nm2": {"Si*": 4.2, "I*": 1.1}, "most_limiting_step": "None was confirmed. Making I* → I(g) ten times faster both ways raises the growth a few cycles later from 0.015 to 0.054, the most of 12 tried that pile up no residue, but that gain fades. Over the last 20 of 200 more cycles the mean growth is 0.01 with that haste, and 0.0081 without. No other step was followed so long."}}, "rev-vdW-DF2, if every adsorbate crowds every other": {"50 to 575 °C": "no growth of ZrSi2", "600 °C": "no growth of ZrSi2; a dose converts or removes nearly all of the main solid within reach, so the amounts may depend on that assumed depth", "625 to 650 °C": "self-limited growth; a dose converts or removes nearly all of the main solid within reach, so the amounts may depend on that assumed depth"}, "rev-vdW-DF2, if a metal atom can join or leave the film with one halogen, as at a kink": {"50 °C": "no growth of ZrSi2", "75 to 250 °C": "no growth of ZrSi2, with solid ZrCl3 favoured", "275 °C": "no growth of ZrSi2", "300 to 550 °C": "etching", "575 to 650 °C": "etching; a dose converts or removes nearly all of the main solid within reach, so the amounts may depend on that assumed depth"}}, "one_simulated_cycle": {"about": "Cycle 7 of rev-vdW-DF2's simulation at 400 °C, on each nm². Only the largest amounts are given.", "doses": [{"dose": "ZrI4", "gases_given_off_less_taken_up": {"ZrI4(g)": -0.14}, "left_after_its_purge": {"Si*": 6.5, "I*": 2.9}, "change_in_solids": {"ZrSi(s)": 0.3, "ZrSi2(s)": -0.16}}, {"dose": "SiHCl3", "gases_given_off_less_taken_up": {"SiCl2(g)": 12, "SiHCl3(g)": -9.8, "H2(g)": 4.8, "ZrCl4(g)": 1.1, "HCl(g)": 0.14, "ZrI4(g)": 0.021, "HI(g)": 0.0083}, "left_after_its_purge": {"Si*": 5.4, "I*": 2.8, "Cl*": 0.59}, "change_in_solids": {"ZrSi(s)": -1.3, "ZrSi2(s)": 0.1}}, {"dose": "H2", "gases_given_off_less_taken_up": {"HI(g)": 0.47, "H2(g)": -0.35, "HCl(g)": 0.23, "ZrCl4(g)": 0.088}, "left_after_its_purge": {"Si*": 6.5, "I*": 2.4}, "change_in_solids": {"ZrSi2(s)": -1.1, "ZrSi(s)": 0.97}}]}, "simulated_window_up_to_400_°C": {"rev-vdW-DF2": "none", "r²SCAN+rVV10": "none", "optB88-vdW": "none", "RPBE": "none", "agreement": "No functional has one.", "rev-vdW-DF2, if every adsorbate crowds every other": "none", "rev-vdW-DF2, if a metal atom can join or leave the film with one halogen, as at a kink": "none"}}